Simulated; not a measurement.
{"formula": "Ca2Ga2GeO7", "space_group": "P2_1", "property": "spin–orbit splittings at the band edges", "method": {"name": "r²SCAN with spin–orbit coupling", "program": "dft", "known_error": "In our tests on 11 semiconductors with no atom heavier than tellurium, r²SCAN's split-off energies were typically 5% under the measured ones (in Carrier and Wei, arXiv:cond-mat/0403409), while its gaps are usually too narrow, and its spin splittings have had only one test against measurement (Sakano et al., arXiv:1205.3005)."}, "notes": ["The bands, and so the gap, were made self-consistent with spin–orbit coupling, with no atom moved.", "Coordinates of k are in the reciprocal axes of the conventional cell.", "The remaining notes are on the crystal's structure and ground state.", "The gap in r²SCAN is typically 20 to 30% too narrow, by our tests."], "values": {"r²SCAN_gap_without_the_coupling_eV": 3.9, "r²SCAN_gap_with_the_coupling_eV": 3.9, "valence_top_at": "zone-boundary point k = (0.5, 0, 0)", "conduction_bottom_at": "Γ", "valence_spin_splitting_meV": 0, "valence_spin_splitting_coefficient_α_eV_Å": "under 0.05", "conduction_spin_splitting_meV": 0, "conduction_spin_splitting_coefficient_α_eV_Å": "under 0.05"}, "structure": {"cell": {"a": 5.183, "b": 7.878, "c": 7.905, "beta": 91.38}, "sites": [["Ca", "2a", 0.004, 0, 0.3942], ["Ca", "2a", 0.0259, 0.317, 0.0704], ["Ga", "2a", 0.4695, 0.5233, 0.8966], ["Ga", "2a", 0.497, 0.6673, 0.2558], ["Ge", "2a", 0.4519, 0.812, 0.6072], ["O", "2a", 0.1869, 0.024, 0.1109], ["O", "2a", 0.2168, 0.3074, 0.3912], ["O", "2a", 0.2901, 0.3332, 0.8206], ["O", "2a", 0.2979, 0.5661, 0.0931], ["O", "2a", 0.2815, 0.7479, 0.4204], ["O", "2a", 0.2994, 0.0097, 0.6331], ["O", "2a", 0.3025, 0.6859, 0.7609]], "relaxed_in": "r²SCAN", "starting_structure": "a calculated one from the Materials Project"}, "ground_state": {"method": "r²SCAN", "program": "dft", "energy_above_hull_meV_per_atom": 23, "magnetic_order": "none"}, "notes_on_the_results": {"notes": ["Without the coupling, neither edge is a threefold level that lies clear of the other bands, so no split-off energy is given.", "Spins at the valence edge: the band's two branches lie within 1 meV of each other. Near the zone-boundary point k = (0.5, 0, 0) they have no splitting that is linear in k, or one with a coefficient under 0.05 eV Å. The fit gives about 0.013, which is too small to be resolved here.", "Spins at the conduction edge: the band's two branches lie within 1 meV of each other. Near Γ they have no splitting that is linear in k, or one with a coefficient under 0.05 eV Å."]}, "run_times": {"this_property": ["r²SCAN+SOC single point with band energies (24 atoms, 36 k-points, with a search for the band edges over many further k-points): 2.2 min on 16 vCPUs (AMD EPYC)."]}}